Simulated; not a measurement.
{"formula": "MgZnV4O10", "space_group": "Amm2", "property": "orbital make-up of the electronic states", "method": {"name": "r²SCAN+U (U = 1 eV on V), with Löwdin's projections of the states", "program": "our DFT code", "known_error": "In our tests on eleven compounds of Cr to Ni, VASP's U, which acts on other orbitals than our DFT code's, gave the d states 1 to 9 points more of the valence edge, in one made the lowest empty state another band's, and moved the d states' centre up by up to 0.4 eV and the anion's p down by up to 0.6 in the five where those were compared, while another choice of orbitals often changes a share by 10 to 60% of itself."}, "notes": ["Our DFT code projects the states on free atoms' orbitals, made orthogonal by Löwdin's method, and our own script averages over energy, so counts and shares are approximate.", "A shell's centre is the mean energy of the middle 80% of its filled states, over all its element's atoms, and its marks are the means around their 10% and 90% points. Its count includes its share of the bonds, so a formally empty shell has one too.", "What a shell has below the lowest energy that is counted, as in the 2s bands of N, O and F, is left out, so its count can be short.", "In our tests against measurement (in arXiv:1505.05245 and arXiv:2007.11150), r²SCAN put the d states of Zn and Cd 1.6 to 3.2 eV too high.", "Energies are from the valence-band top, and states are counted down to −12 eV, or −17 for Zn 3d. A shell may have gaps between its marks, so its centre is a mean and needn't be a level. Weight in a distant band can pull a mark far out, and the centre too.", "The U lowers the filled states of the shell that it acts on and raises the empty ones, so these figures depend on its size.", "The shares of the highest filled and the lowest empty state are means over any states that are degenerate with them. Those within 0.3 eV can differ, since a flatter band nearby can outweigh that state.", "The rest of the states lies in shells that aren't named, such as most elements' outer s, or in no orbital, as between the atoms. Most metals' empty p shells aren't projected on, so their neighbours' counts and shares take in part of that weight.", "The remaining notes are on the crystal's structure and ground state.", "r²SCAN+U can choose the wrong magnetic order, or give one to a crystal that really has none.", "A U can give moments to a compound with one d electron that really has none, as it does the metal SrVO₃, and VO₂, whose ions really pair."], "caution": "The crystal's structure or ground state is in some doubt; see the notes after the results.", "structure": {"cell": {"a": 11.125, "b": 3.639, "c": 10.029}, "sites": [["Mg", "2a", 0, 0, 0], ["Zn", "2b", 0.5, 0, 0.2128], ["V", "4c", 0.1513, 0, 0.3089], ["V", "4c", 0.3466, 0, 0.9071], ["O", "2a", 0, 0, 0.4112], ["O", "2b", 0.5, 0, 0.8049], ["O", "4c", 0.1221, 0, 0.1503], ["O", "4c", 0.1723, 0, 0.8748], ["O", "4c", 0.3243, 0, 0.3437], ["O", "4c", 0.3781, 0, 0.0654]], "relaxed_in": "r²SCAN+U (U = 1 eV on V)", "starting_structure": "a calculated one from the Materials Project"}, "values": {"filled_shells": {"Zn 3d": {"electrons_per_atom": 9.9, "centre_eV": -5.78, "lower_mark_eV": -6.7, "upper_mark_eV": -3.5}, "V 3d": {"electrons_per_atom": 3.0, "centre_eV": -3.61, "lower_mark_eV": -6.1, "upper_mark_eV": -0.2}, "O 2p": {"electrons_per_atom": 5.0, "centre_eV": -4.14, "lower_mark_eV": -6.2, "upper_mark_eV": -2.5}}, "shares_within_0.3_eV_of_the_valence_band_top_percent": {"V 3d": 78, "O 2p": 19, "the rest": 3}, "shares_within_0.3_eV_of_the_conduction_band_bottom_percent": {"V 3d": 74, "O 2p": 20, "the rest": 7}, "shares_of_the_highest_filled_state_percent": {"V 3d": 76, "O 2p": 21, "the rest": 3}, "shares_of_the_lowest_empty_state_percent": {"V 3d": 74, "O 2p": 20, "the rest": 6}}, "ground_state": {"method": "r²SCAN+U", "program": "our DFT code", "energy_above_hull_meV_per_atom": 25, "magnetic_order": "antiferromagnetic"}, "notes_on_the_results": {"notes": ["The remaining notes are on the crystal's structure and ground state.", "Learned potentials relaxed some other structures of this formula and put them higher, and DFT didn't calculate them, so one may still be lower.", "The electrons with a U may settle in several states, and this is the lowest that a search found in this cell."]}, "run_times": {"this_property": ["Our DFT code, r²SCAN+U single point with density of states (16 atoms, 192 k-points, 1,280-point k-mesh for the density of states, spin-polarised): 2.8 min on 16 vCPUs (AMD EPYC)."]}}